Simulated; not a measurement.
{"formula": "SmBO3", "space_group": "P-1", "property": "point defect", "of": {"defect": "Mg on Sm's site", "site": ["Sm", "2i", 0.0589, 0.3455, 0.271]}, "method": {"name": "DD-RSH-CAM supercell at one k-point, with the atoms held where r²SCAN left them after a search in PBEsol, and corrected for its size", "program": "VASP 6.6.1, with our DFT code for the band gap and the permittivities, and pydefect 0.10.1 for the correction", "known_error": "Four deep acceptors' levels were 0.4 to 1.2 eV deeper than measured."}, "notes": ["Charges from +1 to −1 were calculated, in a supercell of 100 atoms whose images lie 10.3 Å apart. There, at one mean-value k-point, away from Γ, VASP relaxed nine defect structures with PBEsol, and then, with r²SCAN, the best at each charge that the defect held. A relaxation stops, often at its first step in the second functional, once it is predicted to gain under 4 meV more in the first or 8 meV in the second, and that gain is counted. One that runs out of steps may have up to 50 meV left. The size correction (after Kumagai and Oba) uses a static permittivity of 9.7 to 14.3 by axis. Of two sites it is on the one that is lowest at a charge of −1, by 0.05 eV in PBEsol. Its other charges were started only there, and on another site its levels may differ.", "Only the nearest neighbours are listed, so longer bonds may be left out.", "In our tests on nine oxides of Zn, Cd or main-group metals, DD-RSH-CAM's gap was always wider than the measured one, by 0.7 eV on average. So this gap may be too wide, and levels may lie nearer one edge or both than is given.", "The remaining notes are on the crystal's structure and ground state.", "A measured crystal that otherwise matches it is reported with a distortion to a lower symmetry, which the calculated one lacks.", "A real form can lie above another if it is made at high pressure or temperature. DFT can also misrank two forms, as r²SCAN puts rutile above anatase, and hcp Co above bcc.", "Sm is calculated as trivalent, with its 4f electrons held in the core, so their moment and levels are left out. Its PAW file is pslibrary's, regenerated with an added f projector that was set by agreement with VASP.", "Sm's empty 4f level may really lie below the conduction band, and narrow the gap.", "The gap in r²SCAN is usually too narrow, unless a real 4f level lies inside it."], "caution": "Some of these results are doubtful; see the notes after them.", "values": {"host_band_gap_eV": 8.81, "stable_charges": [0, -1], "further_charges_may_be_stable": true, "transition_levels": [{"charges": "0/-1", "above_valence_band_eV": 2.34, "below_conduction_band_eV": 6.47}]}, "structure": {"cell": {"a": 6.234, "b": 6.487, "c": 6.492, "alpha": 93.09, "beta": 107.91, "gamma": 107.44}, "sites": [["Sm", "2i", 0.0589, 0.3455, 0.271], ["Sm", "2i", 0.4377, 0.2178, 0.8133], ["B", "2i", 0.0228, 0.7861, 0.2405], ["B", "2i", 0.4905, 0.2712, 0.2763], ["O", "2i", 0.0304, 0.0261, 0.7706], ["O", "2i", 0.0891, 0.3636, 0.6464], ["O", "2i", 0.1499, 0.717, 0.1281], ["O", "2i", 0.3752, 0.3845, 0.1279], ["O", "2i", 0.3781, 0.8343, 0.7971], ["O", "2i", 0.4541, 0.2661, 0.4708]], "relaxed_in": "r²SCAN", "starting_structure": "a measured one from the Crystallography Open Database"}, "ground_state": {"method": "r²SCAN", "program": "our DFT code", "energy_above_hull_meV_per_atom": 10, "magnetic_order_without_4f_moments": "none"}, "notes_on_the_results": {"notes": ["VASP then ran DD-RSH-CAM on three of the defect's structures and on the perfect cell, with the atoms held. Those are the states that were stable in r²SCAN or might become so, and the hybrid hasn't tested any other charge. The valence-band top is the perfect cell's highest level, moved by r²SCAN's step from its k-point to the true top, and the gap of 8.8 eV is DD-RSH-CAM's by our DFT code. The 4f electrons of Sm are held in the core, so any band edge, level or trapping that they would bring is left out. DD-RSH-CAM's share of exact exchange falls from 100% at short range to 29% at long range, which is the inverse of the crystal's electronic permittivity, and is half way between at 0.3 Å.", "As the Fermi level rises through the gap, the defect's charge goes from 0 to −1. (0/−1) lies 2.34 eV above the valence-band top and 6.47 eV below the conduction-band bottom. No positive state was found to be stable in the gap (but no starting structure put a second hole into the first one's distortion).", "Counting from the valence-band top, the study from r²SCAN's energies, in HSE06's gap of 7.0 eV, has (0/−1) at 1.61 eV. That puts (0/−1) 5.36 eV below HSE06's conduction-band bottom. That study's energy at a charge of 0 isn't plain r²SCAN's, whose self-interaction tends to spread a carrier. The trapped hole's energy is taken from its orbital, as calculated in the same structure without that carrier.", "At a charge of −1, it has 5 O at 2.02 to 2.23 Å, where Sm had 8 O at 2.29 to 2.62 Å (of which 3 O are now 2.59 to 3.38 Å away), and lies 0.4 Å off the site. At a charge of 0, with one unpaired electron and 69% of the atoms' spin on one O, it has 6 O at 2.04 to 2.31 Å, where Sm had 8 O at 2.29 to 2.62 Å (of which 2 O are now 3.10 to 3.36 Å away), and lies 0.4 Å off the site.", "At a charge of 0, DD-RSH-CAM leaves a force of 1.5 eV/Å, net of any in the perfect cell, on an atom, so that state might gain up to some tenths of an eV by relaxing. With self-interaction taken out, the study in r²SCAN traps a hole 1.61 eV from the valence-band top, at a charge of 0. Methods can differ by half an eV or more on such a carrier, even on one structure.", "The remaining notes are on the crystal's structure and ground state.", "The crystal's relaxation began in space group P1 with 20 atoms in the primitive cell, and ended within 0.03 Å of the higher symmetry of space group P-1.", "The crystal lies 10 meV per atom above another structure of this formula, one built by analogy with a form of GdBO₃, in space group C2/c."]}, "run_times": {"this_property": ["Our DFT code, r²SCAN DFPT permittivity and Born charges with their ground state (20 atoms, 48 k-points): 80 s on 16 vCPUs (Intel Xeon).", "Our DFT code, RPA@r²SCAN dielectric matrix at one q-point with its ground state (20 atoms, 4 k-points, 981 empty bands, 150 eV screening cutoff): 32 s on 16 vCPUs (Intel Xeon).", "Our DFT code, DD-RSH-CAM single point (20 atoms, 3×3×3 k-mesh): 52 s on 16 vCPUs (Intel Xeon).", "Our DFT code, DD-RSH-CAM's screened stand-in single point with band energies (20 atoms, 3×3×3 k-mesh, bands at 4 k-points): 62 s on 16 vCPUs (AMD EPYC).", "Our DFT code, r²SCAN single point (20 atoms, 48 k-points): 20 s on 4 vCPUs (Intel Xeon).", "Our DFT code, HSE06 single point with band energies (20 atoms, 3×3×3 k-mesh, bands at 4 k-points): 2.5 min on 16 vCPUs (Intel Xeon).", "Our DFT code, r²SCAN single point with band energies (20 atoms, 100 k-points, bands at 4 k-points): 6 s on 16 vCPUs (AMD EPYC).", "Our DFT code, r²SCAN DFPT Γ-point phonons, permittivity and Born charges with their ground state (20 atoms, 48 k-points): 15 min on 16 vCPUs (AMD EPYC).", "pydefect, finite-size charge corrections, 22 runs: 2 to 5 s each on 4 vCPUs, summing to 67 s.", "Its runs, timed or not, include those on the perfect crystal, and the semilocal search for the defect's structures."]}}